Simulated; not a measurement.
{"formula": "InGa3N4", "space_group": "P-43m", "property": "infrared spectrum", "method": {"name": "r²SCAN, from the harmonic vibrations at Γ and the Born charges", "program": "dft", "known_error": "In our tests of r²SCAN on 200 measured infrared and Raman lines of 41 crystals, half of the frequencies were within 1.6% and nine in ten within 7%, soft ones worst, but no intensity was compared with a measurement."}, "notes": ["By symmetry, the optical modes are A1 + E, seen in Raman spectra alone; 4T2, seen in both Raman and infrared spectra; and 2T1, seen in neither.", "Only a few kinds of bond are examined in naming a mode's motion, so it may also stretch others.", "The lines are at their harmonic, transverse frequencies. Stability away from Γ wasn't calculated. Intensities are areas, averaged over directions and for a mole of the formula as it's written. A relative one has the largest as 100, and is null where symmetry forbids the line. Only the main shares of the kinetic energy are given.", "The remaining notes are on the crystal's structure and ground state.", "The gap in r²SCAN is typically 20 to 30% too narrow, by our tests."], "values": {"infrared_active_lines": 4, "strongest_line_cm-1": 516, "its_intensity_km_per_mol": 7414, "total_intensity_km_per_mol": 7463, "highest_polar_longitudinal_frequency_cm-1": 688, "lines": [{"frequency_cm-1": 153, "symmetry": "T2", "relative_intensity": 0, "raman_active": true, "kinetic_energy": "In 52%, Ga 41%"}, {"frequency_cm-1": 191, "symmetry": "T1", "relative_intensity": null, "raman_active": false, "kinetic_energy": "Ga 95%"}, {"frequency_cm-1": 317, "symmetry": "T2", "relative_intensity": 0, "raman_active": true, "kinetic_energy": "Ga 87%"}, {"frequency_cm-1": 516, "symmetry": "T2", "relative_intensity": 100, "raman_active": true, "kinetic_energy": "N 84%", "motion": "stretches Ga–N"}, {"frequency_cm-1": 564, "symmetry": "T1", "relative_intensity": null, "raman_active": false, "kinetic_energy": "N 95%", "motion": "stretches Ga–N"}, {"frequency_cm-1": 597, "symmetry": "T2", "relative_intensity": 0, "raman_active": true, "kinetic_energy": "N 94%"}, {"frequency_cm-1": 646, "symmetry": "E", "relative_intensity": null, "raman_active": true, "kinetic_energy": "N 100%", "motion": "stretches Ga–N"}, {"frequency_cm-1": 671, "symmetry": "A1", "relative_intensity": null, "raman_active": true, "kinetic_energy": "N 100%"}]}, "structure": {"cell": {"a": 4.623}, "sites": [["In", "1a", 0, 0, 0], ["Ga", "3c", 0, 0.5, 0.5], ["N", "4e", 0.2645, 0.2645, 0.2645]], "relaxed_in": "r²SCAN", "starting_structure": "a calculated one from the Alexandria database"}, "ground_state": {"method": "r²SCAN", "program": "dft", "energy_above_hull_meV_per_atom": 55, "magnetic_order": "none"}, "notes_on_the_results": {"notes": ["The Born charges, as means over directions and each element's atoms, are 2.79 for In, 2.73 for Ga and −2.75 for N. A flat surface's strongest phonon polariton, at which the permittivity is −1, lies at 667 cm⁻¹."]}, "run_times": {"this_property": ["r²SCAN DFPT Γ-point phonons, permittivity and Born charges with their ground state (8 atoms, 256 k-points, further k-points of its own for the field's response): 55 s on 4 vCPUs (Intel Xeon 6975P-C)."]}}